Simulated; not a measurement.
{"formula": "Li2UZrO6", "space_group": "R3", "property": "effective masses", "method": {"name": "r²SCAN without spin–orbit coupling or phonons, as the bare bands' conductivity masses, averaged over each edge's carriers at 300 K", "program": "The DFT code and BoltzTraP2 26.3.1"}, "notes": ["A carrier's mass is the harmonic mean over directions.", "The distance to the next band is the least at one k-point, among the states within 0.1 eV of the edge.", "Values are capped at 50 mₑ. A heavier mass is only rough, and the interpolation's noise can make it far too light.", "In reality an actinide's 5f bands are much changed by spin–orbit coupling and by correlation, which are left out, so the figures for any edge that is made of them are only a rough guide.", "Coordinates of k are in the reciprocal axes of the conventional cell.", "The remaining notes are on the crystal's structure and ground state.", "Where empty 5f levels set the gap, that in r²SCAN can be far narrower than a hybrid functional's, and we haven't tested it against measurement.", "With spin–orbit coupling a gap in r²SCAN is usually too narrow, so it needn't be nearer the real one than the gap without."], "caution": "Some of these results are doubtful; see the notes after them.", "structure": {"cell": {"a": 5.314, "c": 14.478}, "sites": [["Li", "3a", 0, 0, 0], ["Li", "3a", 0, 0, 0.4938], ["U", "3a", 0, 0, 0.7151], ["Zr", "3a", 0, 0, 0.217], ["O", "9b", 0.0329, 0.3457, 0.7914], ["O", "9b", 0.0325, 0.6852, 0.2929]], "relaxed_in": "r²SCAN", "starting_structure": "a calculated one from the Alexandria database"}, "values": {"electron_mass_mₑ": "over 50", "electron_masses_by_direction_mₑ": {"in the ab plane": "over 50", "along c": "over 50"}, "electron_density_of_states_mass_mₑ": "over 50", "conduction_bottom_at": "zone-boundary point k = (0.5, 0, 0.5)", "distance_to_the_next_conduction_band_eV": 0.53, "hole_mass_mₑ": 2.6, "hole_masses_by_direction_mₑ": {"in the ab plane": 2.6, "along c": 2.6}, "hole_density_of_states_mass_mₑ": 8.8, "effective_density_of_valence_states_at_300_K_per_cm3": 6.6e+20, "valence_top_at": "near k = (0.32, −0.05, 0.67)", "distance_to_the_next_valence_band_eV": 0.22}, "ground_state": {"method": "r²SCAN", "program": "dft", "energy_above_hull_meV_per_atom": 48, "magnetic_order": "none"}, "notes_on_the_results": {"notes": ["Electrons, whose edge lies at the zone-boundary point k = (0.5, 0, 0.5): 190 mₑ in the ab plane and 2000 along c, with a harmonic mean of 270. Their density-of-states mass, with all bands and valleys, is 54 mₑ. At the edge's own wavevector, the next band lies 0.53 eV higher. Among the states within 0.1 eV of the edge, that vertical distance is no smaller."], "on_the_method": {"known_error": "We have no test on bands as narrow as its electrons', whose masses depend strongly on the functional, and whose real carriers often hop as small polarons."}}, "run_times": {"this_property": ["r²SCAN single point with band energies, 2 runs (10 atoms, 98 k-points): 12 s (bands at 1 k-point) and 22 s (bands at 78 k-points) on 4 vCPUs (Intel Xeon).", "r²SCAN single point with band energies, 4 runs (10 atoms, 98 k-points): from 12 s (bands at 290 k-points) to 34 s (bands at 320 k-points) on 16 vCPUs (Intel Xeon), summing to 73 s.", "BoltzTraP2, band interpolation and Boltzmann transport (10 atoms, 4 bands, 594 irreducible k-points): 9 s on 4 vCPUs (AMD EPYC).", "Together these used 22 vCPU-minutes."]}}